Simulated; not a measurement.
{"what": "The passage of one Pd atom through monolayer 1H-MoSe₂ with O in place of one Se of the upper face.", "series": ["Metals through monolayer 1H-MoSe₂ with O in place of one Se of the upper face (the metal changes)", "Pd through openings in monolayer 1H-MoSe₂ (the opening changes)", "Pd through sheets with O in place of one chalcogen of the upper face (the sheet changes)"], "method": "Plane-wave PAW DFT in our DFT code, with a smooth cutoff about 540 eV, Gaussian smearing of 0.01 eV, a dipole correction and a search for lower electronic states at each minimum and top. Structures, and every value that names no other method, are from r²SCAN+rVV10 on Γ alone, at its own lattice constant. The values of HSE06+rVV10, rev-vdW-DF2, RPBE are single points at those structures, and not their own minima or saddles. HSE06's rVV10 has our DFT code's own fitted damping. RPBE has no dispersion. Each value under energies includes the change that r²SCAN+rVV10 gave on a Γ-centred 3×3 k-mesh. The periodic cell is neutral, with one guest, and the sheet free-standing, with no substrate, metal film or field. Energies are static, with no zero-point or thermal terms, and with collinear spin and no spin–orbit coupling.", "search": "The learned potential PET-MAD-S 1.6 proposed the structures: it dropped the atom on up to ten spots of each face (or of one, where they're alike) and put it at 16 random places in the sheet, all within 2.5 Å of the defect's middle, and relaxed 14 ways through, of which 3 had their minima relaxed in DFT. The minima and tops given here were then relaxed in r²SCAN+rVV10, with every atom free and the cell fixed, the tops by a climbing elastic band. The atom was also dropped into the widest channel in r²SCAN+rVV10 itself. The path is the lowest over all those hops, which may be joined through copies by symmetry. Hops that looked far lower than the highest weren't climbed. No path was tried on which the atom stays behind in place of one of the sheet's, so a lower route may exist.", "lab_check": "The barriers are unchecked, as we found no measured one for a metal's passage through a known opening. Against related measurements, mostly on supported sheets or bulk crystals, r²SCAN+rVV10 missed two of our marks. Taking a top under the free atom's energy plus 0.3 eV as passable, it gave 4 of 5 reported outcomes (3 of them inferred with DFT's help), but not the only one that was blocked, Au at bilayer silica. For K on graphene it gave a binding 46% (0.46 eV) stronger, and a height just over 7% lower, than those on graphite, against marks of 25% and 7%. It met our marks on 6 bond lengths in graphene's holes (1.2% off on average; 4 are EXAFS fits of N-doped carbon powders) and on adatoms' sites and magnetism (5 of 6 right, but not Co's site).", "known_errors": "The search can miss a lower path or minimum. A second one, with other random starts and twice the effort, moved 5 of 58 random cases' barriers by over 0.1 eV: one down by 0.4 eV (53%), and four up by 8 to 14%. Another learned potential led DFT to a barrier over 0.1 eV lower in 2 of 27 (by 4 to 5%), and to such a deeper minimum in 1 of 28 (by 7% of its binding). Cells about twice as large moved 10 barriers by 0.05 eV on average (1.5% of their mean, but 45% of the smallest), and their binding energies by up to 7%, though the cases that depend most on the k-mesh weren't among them. In 4 cases VASP, on the same structures, differed by up to 0.02 eV in the barrier (at most 8%) and up to 0.13 eV in the binding energy (29% of that one).", "definitions": "A minimum counts if the guest has pulled none of the sheet's atoms from its place and lies within 3.3 Å of the defect's axis, or else only where no other was found. A landing is the lowest such one that an atom dropped from that side relaxed into, which can lie within the sheet, or at which the proposed paths stopped at over 2.2 Å from the middle on that side, if the way from there has the same top. A barrier is the path's top over that landing, so it leaves out the energy to get away again afterwards. The binding energy is the free atom's and the empty sheet's, less that of the deepest minimum that counts, which needn't lie on the path. A height is over the sheet's middle plane, as that lies about the atom. The solid metal is fcc Pd.", "empty_sheet": {"cell": "Mo27Se53O1", "unstrained_lattice_constant_A": 3.304, "faces_are_alike": false, "widest_straight_channel_radius_to_the_nuclei_A": 1.83, "cell_moment_muB": {"r²SCAN+rVV10": 0.0, "HSE06+rVV10": 0.0, "rev-vdW-DF2": 0.0, "RPBE": 0.0}, "highest_filled_and_lowest_empty_level_from_the_upper_vacuum_eV": {"r²SCAN+rVV10": [-5.63, -4.09], "HSE06+rVV10": [-5.86, -3.95]}, "about": "This is the lowest form that was found from starts near the plain cut. One whose atoms have hopped to other sites could be lower.", "largest_move_as_the_opening_relaxed_A": 0.25}, "free_atom_moment_muB": {"r²SCAN+rVV10": 0.0, "HSE06+rVV10": 0.0, "rev-vdW-DF2": 0.0, "RPBE": 0.0}, "energies": {"barrier_from_above_eV": {"r²SCAN+rVV10": 3.06, "HSE06+rVV10": 3.23, "rev-vdW-DF2": 2.94, "RPBE": 3.17}, "barrier_from_below_eV": {"r²SCAN+rVV10": 3.29, "HSE06+rVV10": 3.44, "rev-vdW-DF2": 3.17, "RPBE": 3.43}, "binding_energy_eV": {"r²SCAN+rVV10": 2.5, "HSE06+rVV10": 2.06, "rev-vdW-DF2": 2.19, "RPBE": 1.42}, "top_over_the_free_atom_eV": {"r²SCAN+rVV10": 0.79, "HSE06+rVV10": 1.38, "rev-vdW-DF2": 0.98, "RPBE": 2.0}, "deepest_minimum_over_the_solid_metal_eV": {"r²SCAN+rVV10": 1.94}, "top_over_the_solid_metal_eV": {"r²SCAN+rVV10": 5.23}, "deepest_minimum_over_an_adatom_on_the_perfect_sheet_eV": {"r²SCAN+rVV10": -0.01, "HSE06+rVV10": 0.01, "rev-vdW-DF2": -0.02, "RPBE": -0.04}, "top_over_an_adatom_on_the_perfect_sheet_eV": {"r²SCAN+rVV10": 3.28, "HSE06+rVV10": 3.45, "rev-vdW-DF2": 3.15, "RPBE": 3.39}}, "agreement": {"barrier_from_above": "The 4 functionals span 0.29 eV (9% of r²SCAN+rVV10's value), and agree on the sign.", "binding_energy": "The 4 functionals span 1.08 eV (43% of r²SCAN+rVV10's value), and agree on the sign.", "top_over_the_free_atom": "The 4 functionals span 1.21 eV (153% of r²SCAN+rVV10's value), and agree on the sign."}, "rates": {"about": "log₁₀ of the passages a second of an atom at the upper landing, by Arrhenius's law with an assumed, and not calculated, attempt frequency of 10¹³ per second. It leaves out getting away on the far side, and the atom's leaving by easier ways.", "at_100_C": {"r²SCAN+rVV10": -28.3, "HSE06+rVV10": -30.6, "rev-vdW-DF2": -26.7, "RPBE": -29.8, "spread_in_decades": 3.9}, "at_400_C": {"r²SCAN+rVV10": -9.9, "HSE06+rVV10": -11.2, "rev-vdW-DF2": -9.0, "RPBE": -10.7, "spread_in_decades": 2.2}}, "landing_from_above": {"height_A": 2.82, "nearest_neighbours_A": {"Se": [2.39, 2.4], "Mo": [2.79]}, "guest_hirshfeld_moment_muB": 0.0, "guest_bader_charge_e": 0.13, "largest_move_of_a_sheet_atom_A": 0.18, "cell_moment_muB": {"r²SCAN+rVV10": 0.0, "HSE06+rVV10": 0.0, "rev-vdW-DF2": 0.0, "RPBE": 0.0}, "highest_filled_and_lowest_empty_level_from_the_upper_vacuum_eV": {"r²SCAN+rVV10": [-5.29, -3.96], "HSE06+rVV10": [-5.65, -3.84]}}, "landing_from_below": {"height_A": -2.94, "nearest_neighbours_A": {"Se": [2.41, 2.42, 2.42], "Mo": [2.9]}, "guest_hirshfeld_moment_muB": 0.0, "guest_bader_charge_e": 0.08, "largest_move_of_a_sheet_atom_A": 0.19, "cell_moment_muB": {"r²SCAN+rVV10": 0.0, "HSE06+rVV10": 0.0, "rev-vdW-DF2": 0.0, "RPBE": 0.0}, "highest_filled_and_lowest_empty_level_from_the_upper_vacuum_eV": {"r²SCAN+rVV10": [-5.58, -4.09], "HSE06+rVV10": [-5.83, -3.96]}}, "top_of_the_path": {"height_A": 1.14, "nearest_neighbours_A": {"O": [2.33], "Se": [2.34, 2.48, 2.72], "Mo": [2.38, 2.86, 3.06]}, "guest_hirshfeld_moment_muB": 0.02, "guest_bader_charge_e": 0.02, "sheet_bonds_opened": ["Mo–Se from 2.54 to 4.65 Å"], "sheet_bonds_made": ["Mo–Se from 4.08 to 2.88 Å"], "largest_move_of_a_sheet_atom_A": 1.12, "cell_moment_muB": {"r²SCAN+rVV10": 0.0, "HSE06+rVV10": 0.0, "rev-vdW-DF2": 0.0, "RPBE": 0.0}, "highest_filled_and_lowest_empty_level_from_the_upper_vacuum_eV": {"r²SCAN+rVV10": [-5.2, -4.62], "HSE06+rVV10": [-5.49, -4.5]}, "energy_of_bending_the_sheet_alone_eV": 5.42}, "path": {"about": "From above to below, in r²SCAN+rVV10, without the finer mesh. Energies count from the landing from above, and the images' include the smearing's entropy.", "steps": [{"minimum_eV": 0.0, "height_A": 2.82, "nearest_neighbours_A": {"Se": [2.39, 2.4], "Mo": [2.79]}}, {"hop": "climbed", "top_eV": 3.01, "images_height_A": [2.82, 3.39, 3.31, 3.45, 2.79, 2.4, 1.74, 1.14, 0.49], "images_eV": [0.0, 0.2, 0.17, 0.23, 0.04, 0.55, 1.96, 3.01, 2.63], "images_cell_moment_muB": [0.0, 0.0, 0.0, 0.0, 0.0, 0.0, 0.0, 0.0, 0.0], "its_dips_relaxed": [{"minimum_eV": 0.0, "height_A": 2.82, "nearest_neighbours_A": {"Se": [2.4, 2.4], "Mo": [2.79]}}]}, {"minimum_eV": 2.63, "height_A": 0.49, "nearest_neighbours_A": {"Se": [2.37, 2.39, 2.46], "Mo": [2.46, 2.74, 3.0, 3.04]}}, {"hop": "climbed", "top_eV": 2.84, "images_height_A": [0.49, 0.1, -0.14, -0.49, -0.83, -1.2, -1.87, -2.61, -2.94], "images_eV": [2.63, 2.86, 3.01, 2.94, 2.91, 2.31, 2.13, 0.47, -0.23], "images_cell_moment_muB": [0, 0, 0, 0, 0, 0, 0, 0, 0]}, {"minimum_eV": -0.23, "height_A": -2.94, "nearest_neighbours_A": {"Se": [2.41, 2.42, 2.42], "Mo": [2.9]}}], "crosses_this_far_from_the_axis_A": 2.9, "higher_paths_tops_eV": [3.05]}, "structures": {"about": "Cartesian positions in Å, from r²SCAN+rVV10, of the guest and of 24 of the sheet's atoms about its way.", "cell": [[14.866, 8.583, 0.0], [-14.866, 8.583, 0.0], [0.0, 0.0, 17.0]], "empty": ["Mo 3.28 -1.89 -0.03", "Mo 1.55 0.89 -0.09", "Se 3.20 0.01 1.62", "Se 3.30 0.01 -1.68", "Se -4.94 2.85 1.67", "Se -4.96 2.86 -1.65", "Mo -1.55 0.89 -0.10", "O 0.00 0.00 0.93", "Se 0.00 0.00 -1.90", "Mo -3.29 3.79 0.00", "Se -1.61 2.77 1.62", "Se -1.66 2.85 -1.68", "Mo 0.00 3.79 -0.03", "Se 1.61 2.77 1.62", "Se 1.66 2.85 -1.68", "Mo -3.28 -1.90 -0.03", "Se -1.59 -2.78 1.62", "Se -1.64 -2.86 -1.68", "Mo 0.00 -1.78 -0.10", "Se 1.59 -2.78 1.62", "Se 1.64 -2.86 -1.68", "Mo -4.93 0.96 0.00", "Se -3.20 0.01 1.62", "Se -3.30 0.01 -1.68"], "landing_from_above": ["Pd -1.38 0.80 2.80", "Mo 3.29 -1.90 -0.04", "Mo 1.57 0.89 -0.09", "Se 3.23 0.00 1.62", "Se 3.30 0.01 -1.70", "Se -4.96 2.86 1.69", "Se -4.96 2.86 -1.63", "Mo -1.54 0.89 0.01", "O 0.07 -0.04 0.96", "Se -0.03 0.02 -1.85", "Mo -3.31 3.80 0.03", "Se -1.60 2.92 1.72", "Se -1.66 2.82 -1.61", "Mo 0.01 3.81 -0.01", "Se 1.62 2.76 1.62", "Se 1.66 2.85 -1.68", "Mo -3.29 -1.92 -0.01", "Se -1.58 -2.78 1.62", "Se -1.64 -2.86 -1.68", "Mo 0.02 -1.81 -0.09", "Se 1.61 -2.79 1.62", "Se 1.64 -2.86 -1.70", "Mo -4.95 0.97 0.03", "Se -3.33 -0.08 1.72", "Se -3.27 0.03 -1.61"], "landing_from_below": ["Pd -1.70 0.98 -3.12", "Mo 3.29 -1.90 -0.02", "Mo 1.56 0.89 -0.12", "Se 3.19 0.01 1.62", "Se 3.33 0.01 -1.68", "Se -4.93 2.85 1.67", "Se -4.98 2.87 -1.66", "Mo -1.55 0.89 -0.23", "O -0.02 0.01 0.84", "Se 0.14 -0.08 -2.00", "Mo -3.31 3.81 -0.01", "Se -1.60 2.73 1.53", "Se -1.66 3.00 -1.76", "Mo 0.02 3.81 -0.05", "Se 1.60 2.76 1.61", "Se 1.68 2.86 -1.70", "Mo -3.29 -1.92 -0.05", "Se -1.59 -2.77 1.61", "Se -1.63 -2.88 -1.70", "Mo 0.01 -1.80 -0.12", "Se 1.58 -2.77 1.62", "Se 1.66 -2.89 -1.68", "Mo -4.95 0.96 -0.01", "Se -3.17 0.02 1.53", "Se -3.42 -0.06 -1.76"], "top_of_the_path": ["Pd -1.45 1.51 1.10", "Mo 3.36 -1.94 -0.08", "Mo 1.65 0.83 -0.13", "Se 3.26 -0.05 1.60", "Se 3.42 0.01 -1.71", "Se -4.98 2.82 1.78", "Se -4.89 2.91 -1.51", "Mo -1.58 -0.06 -0.68", "O 0.15 -0.15 0.76", "Se 0.36 -0.12 -2.18", "Mo -3.26 3.84 0.26", "Se -1.63 3.49 2.33", "Se -1.64 2.67 -1.36", "Mo -0.05 3.87 0.27", "Se 1.63 2.70 1.71", "Se 1.57 2.89 -1.54", "Mo -3.51 -1.91 -0.16", "Se -1.57 -2.67 1.39", "Se -1.64 -2.72 -1.79", "Mo 0.28 -1.90 -0.27", "Se 1.67 -2.83 1.58", "Se 1.84 -2.98 -1.85", "Mo -5.06 0.94 0.02", "Se -3.32 -0.05 1.56", "Se -3.67 -0.03 -1.93"]}, "run_times": ["relaxation with r²SCAN+rVV10 in our DFT code (3 atoms): 7 s on 8 vCPUs (AMD EPYC).", "starting structures, relaxed by the learned potential PET-MAD-S 1.6 (81 atoms): 52 s on 4 vCPUs (AMD EPYC).", "r²SCAN+rVV10 relaxations in our DFT code, with searches for lower electronic states, 15 runs (81 to 82 atoms): 151 to 1,530 s each on 16 vCPUs (AMD EPYC, Intel Xeon).", "a search for resting places and paths, by the learned potential PET-MAD-S 1.6 (82 atoms): 1,163 s on 8 vCPUs (AMD EPYC).", "r²SCAN+rVV10 climbing elastic band in our DFT code, with a search for lower electronic states at its top, 10 runs (82 atoms): 1,035 to 10,848 s each on 16 vCPUs (AMD EPYC, Intel Xeon).", "single points in our DFT code, with searches for lower electronic states, by r²SCAN+rVV10, rev-vdW-DF2, RPBE, 5 runs (1 to 82 atoms): 104 to 3,317 s each on 16 vCPUs (AMD EPYC, Intel Xeon, Intel Xeon Platinum 8488C).", "HSE06+rVV10 single point in our DFT code, started from r²SCAN+rVV10's, with searches for lower electronic states, 3 runs (82 atoms): 1,776 to 2,891 s each on 16 vCPUs (AMD EPYC, Intel Xeon 6975P-C).", "single points in our DFT code, with searches for lower electronic states, by r²SCAN+rVV10 (81 atoms): 2,669 s on 16 vCPUs (Intel Xeon).", "HSE06+rVV10 single point in our DFT code, started from r²SCAN+rVV10's, with searches for lower electronic states, 2 runs (1 to 81 atoms): 20 to 54 s each on one H200.", "r²SCAN+rVV10 relaxation of the solid metal in our DFT code (1 atoms): 8 s on 8 vCPUs (AMD EPYC)."]}